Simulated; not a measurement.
{"formula": "KLuW2O8", "space_group": "C2/c", "property": "lattice thermal conductivity", "of": {"temperature_K": 300}, "method": {"name": "harmonic phonons by finite displacements in r²SCAN", "program": "Our DFT code for the forces and phonopy 4.13 for the interpolation, with our own scripts for the force constants and sums", "known_error": "In our tests of r²SCAN, 11 of 136 crystals with a measured structure had an imaginary mode, and in 7 crystals whose lowest mode was at 20i to 73i cm⁻¹, VASP's lay within 9 cm⁻¹ of it."}, "notes": ["Wavevectors q are in the reciprocal axes of the conventional cell. After ≡ comes the shortest equivalent one.", "The values leave out spin–orbit coupling.", "The remaining notes are on the crystal's structure and ground state.", "In a wide-gap oxide of Ti, V, Nb, Ta, Mo or W, the gap in r²SCAN is typically 0 to 15% below the measured edge of absorption, by our tests."], "caution": "The crystal's structure or ground state is in some doubt; see the notes after the results.", "values": {"conductivity_W_per_m_K": null}, "structure": {"cell": {"a": 10.631, "b": 10.242, "c": 7.49, "beta": 130.85}, "sites": [["K", "4e", 0, 0.201, 0.25], ["Lu", "4e", 0, 0.773, 0.25], ["W", "8f", 0.1978, 0.4994, 0.2353], ["O", "8f", 0.0219, 0.3903, 0.967], ["O", "8f", 0.1258, 0.0849, 0.6893], ["O", "8f", 0.1919, 0.4238, 0.4447], ["O", "8f", 0.2202, 0.1573, 0.1209]], "relaxed_in": "r²SCAN", "starting_structure": "a measured one from the Crystallography Open Database"}, "ground_state": {"method": "r²SCAN", "program": "our DFT code", "energy_above_hull_meV_per_atom": 0, "magnetic_order": "none"}, "notes_on_the_results": {"notes": ["No conductivity was calculated, since the Boltzmann equation needs every phonon to be real.", "There are imaginary modes at 1 of the 6 wavevectors that were calculated. The lowest calculated mode is 11i cm⁻¹ at the zone-boundary point q = (1, 0, 0) ≡ (0, 1, 0). It has 45% of its kinetic energy on W, 37% on Lu and 17% on O, and moves the atoms mostly along a. O moves furthest. So the crystal would probably distort at 0 K, unless zero-point motion prevents it. Heat can make such a structure stable, which harmonic phonons can't show.", "The remaining notes are on the crystal's structure and ground state.", "Learned potentials relaxed some other structures of this formula and put them higher, and DFT didn't calculate them, so one may still be lower."]}, "run_times": {"this_property": ["Our DFT code, r²SCAN single point (24 atoms, 4×4×4 k-mesh): 20 s on 4 vCPUs (AMD EPYC).", "Our DFT code, r²SCAN single point, 167 runs: from 9 s (24 atoms, 4×4×4 k-mesh) to 2.2 min (48 atoms, 32 k-points) on 16 vCPUs, summing to 79 min.", "Our DFT code, r²SCAN DFPT permittivity and Born charges with their ground state (24 atoms, 3×3×3 k-mesh, further k-points of its own for the field's response): 11 s on 16 vCPUs (AMD EPYC).", "phonopy, phonon spectrum and thermal properties from given force constants (24 atoms): 24 s on 4 vCPUs (Intel Xeon).", "phonopy, phonon density of states from given force constants (24 atoms): 8 s on 4 vCPUs (Intel Xeon).", "Together these used 21 vCPU-hours."]}}